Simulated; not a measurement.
{"formula": "LaGaTeO6", "space_group": "P-31c", "property": "phonon spectrum", "method": {"name": "harmonic phonons by finite displacements in r²SCAN", "program": "The DFT code for the forces and phonopy 4.13 for the interpolation, with our own scripts for the force constants and sums", "known_error": "In our tests of r²SCAN on insulators without moments, the highest optical frequency at Γ, without any longitudinal shift, was typically 1.3% from the measured one (91 crystals) and the entropy at 298 K 1.2% (62), with nine in ten within about 6 and 4%, but one soft polar mode was 30% too low."}, "notes": ["The force constants are from frozen waves at 4 distinct wavevectors, on a superlattice that is at least 10 Å across.", "The LO–TO splitting is from Born charges and ε∞ found by perturbation theory with r²SCAN.", "The sums over the modes are given whether or not the crystal survives to each temperature, and leave out anharmonicity and thermal expansion.", "An instability between the calculated wavevectors could be missed, as could a weak one to a uniform strain.", "The Debye temperature is that of a Debye spectrum with the same mean frequency, and can lie far from the usual one, which rests on the sound waves.", "The dispersion's lines are in the reciprocal axes of the conventional cell, and run from Γ up to the wave that doubles the primitive cell. A point with * is interpolated, which is least sure for the lowest branches, and can make a real mode imaginary. At ζ = 0 the longitudinal modes have their shift for that direction.", "The values leave out spin–orbit coupling.", "The remaining notes are on the crystal's structure and ground state.", "The gap in r²SCAN is typically 20 to 30% too narrow, by our tests."], "structure": {"cell": {"a": 5.154, "c": 10.475}, "sites": [["La", "2b", 0, 0, 0], ["Ga", "2c", "1/3", "2/3", 0.25], ["Te", "2d", "2/3", "1/3", 0.25], ["O", "12i", 0.0083, 0.3773, 0.646]], "relaxed_in": "r²SCAN", "starting_structure": "a calculated one from the Alexandria database"}, "values": {"has_imaginary_modes": false, "highest_frequency_cm-1": 739, "optical_frequencies_at_gamma_cm-1": [83, 83, 93, 93, 118, 118, 127, 135, 161, 165, 188, 199, 199, 224, 224, 285, 285, 289, 295, 295, 311, 314, 320, 320, 327, 327, 338, 397, 397, 410, 410, 474, 496, 496, 505, 505, 539, 569, 569, 585, 585, 601, 604, 629, 663, 663, 674, 674, 717, 718, 739], "frequencies_at_zone_boundary_cm-1": {"M": [33, 64, 72, 89, 99, 105, 117, 121, 134, 144, 144, 163, 197, 203, 218, 220, 224, 228, 256, 260, 262, 262, 277, 281, 285, 288, 334, 343, 359, 367, 426, 444, 448, 454, 464, 465, 495, 496, 533, 537, 577, 597, 616, 620, 621, 626, 626, 628, 663, 664, 707, 711, 718, 719], "A": [49, 49, 49, 49, 84, 84, 111, 111, 111, 111, 163, 163, 188, 188, 212, 212, 212, 212, 290, 290, 290, 290, 303, 303, 324, 324, 324, 324, 331, 331, 403, 403, 403, 403, 501, 501, 501, 501, 541, 541, 577, 577, 577, 577, 603, 603, 669, 669, 669, 669, 718, 718, 739, 739], "L": [68, 68, 83, 83, 86, 86, 118, 118, 139, 139, 155, 155, 199, 199, 215, 215, 232, 232, 258, 258, 264, 264, 277, 277, 287, 287, 339, 339, 363, 363, 434, 434, 450, 450, 467, 467, 496, 496, 534, 534, 589, 589, 612, 612, 624, 624, 627, 627, 666, 666, 708, 708, 718, 718]}, "dispersion_cm-1": {"(ζ, 0, 0)": {"ζ = 0": [0, 0, 0, 83, 83, 93, 94, 118, 127, 135, 148, 161, 165, 188, 199, 199, 224, 224, 285, 289, 295, 295, 311, 314, 316, 320, 320, 327, 327, 338, 397, 410, 410, 431, 474, 496, 505, 505, 539, 564, 569, 585, 585, 601, 604, 611, 629, 663, 674, 674, 717, 718, 726, 739], "ζ = 1/4*": [40, 62, 71, 91, 97, 99, 108, 119, 125, 130, 143, 164, 166, 171, 207, 210, 220, 226, 272, 286, 286, 288, 294, 294, 301, 313, 328, 335, 341, 352, 417, 421, 428, 440, 466, 495, 502, 510, 515, 555, 581, 584, 595, 607, 616, 621, 626, 649, 669, 669, 714, 717, 723, 723], "ζ = 1/2": [33, 64, 72, 89, 99, 105, 117, 121, 134, 144, 144, 163, 197, 203, 218, 220, 224, 228, 256, 260, 262, 262, 277, 281, 285, 288, 334, 343, 359, 367, 426, 444, 448, 454, 464, 465, 495, 496, 533, 537, 577, 597, 616, 620, 621, 626, 626, 628, 663, 664, 707, 711, 718, 719]}, "(ζ, ζ, 0)": {"ζ = 0": [0, 0, 0, 83, 83, 93, 94, 118, 127, 135, 148, 161, 165, 188, 199, 199, 224, 224, 285, 289, 295, 295, 311, 314, 316, 320, 320, 327, 327, 338, 397, 410, 410, 431, 474, 496, 505, 505, 539, 564, 569, 585, 585, 601, 604, 611, 629, 663, 674, 674, 717, 718, 726, 739], "ζ = 1/3*": [75, 75, 83, 83, 116, 123, 123, 129, 133, 136, 136, 137, 200, 204, 204, 208, 226, 226, 245, 245, 274, 274, 289, 289, 291, 295, 318, 318, 365, 376, 439, 445, 445, 455, 461, 461, 486, 495, 534, 534, 593, 609, 609, 613, 613, 620, 630, 630, 667, 667, 700, 709, 719, 719], "ζ = 1/2": [33, 64, 72, 89, 99, 105, 117, 121, 134, 144, 144, 163, 197, 203, 218, 220, 224, 228, 256, 260, 262, 262, 277, 281, 285, 288, 334, 343, 359, 367, 426, 444, 448, 454, 464, 465, 495, 496, 533, 537, 577, 597, 616, 620, 621, 626, 626, 628, 663, 664, 707, 711, 718, 719]}, "(0, 0, ζ)": {"ζ = 0": [0, 0, 0, 83, 83, 93, 93, 118, 118, 127, 161, 165, 182, 188, 199, 199, 224, 224, 285, 285, 295, 295, 307, 311, 314, 320, 320, 327, 327, 338, 397, 397, 410, 410, 496, 496, 505, 505, 539, 543, 569, 569, 585, 585, 601, 604, 663, 663, 674, 674, 717, 718, 739, 739], "ζ = 1/4*": [25, 25, 44, 70, 70, 102, 102, 114, 117, 117, 161, 164, 184, 189, 203, 203, 220, 220, 287, 287, 294, 294, 305, 305, 321, 321, 323, 326, 326, 336, 399, 399, 408, 408, 498, 498, 504, 504, 540, 543, 571, 571, 583, 583, 602, 604, 665, 665, 672, 672, 717, 718, 739, 739], "ζ = 1/2": [49, 49, 49, 49, 84, 84, 111, 111, 111, 111, 163, 163, 188, 188, 212, 212, 212, 212, 290, 290, 290, 290, 303, 303, 324, 324, 324, 324, 331, 331, 403, 403, 403, 403, 501, 501, 501, 501, 541, 541, 577, 577, 577, 577, 603, 603, 669, 669, 669, 669, 718, 718, 739, 739]}}, "density_of_states": {"bin_width_cm-1": 40, "percent_of_modes": [0, 5, 9, 7, 5, 8, 6, 9, 6, 1, 5, 5, 5, 4, 5, 9, 5, 6, 1]}, "mean_frequency_cm-1": 370, "mean_frequency_by_element_cm-1": {"La": 119, "Ga": 237, "Te": 262, "O": 453}, "debye_temperature_of_the_mean_frequency_K": 711, "widest_gap_cm-1": 16, "branch_groups": [{"branches": 30, "range_cm-1": [0, 381], "kinetic_energy_percent": {"O": 46, "La": 20, "Ga": 18, "Te": 15}}, {"branches": 24, "range_cm-1": [397, 739], "kinetic_energy_percent": {"O": 92}}], "zero_point_energy_meV_per_atom": 68.9, "vibrational_free_energy_meV_per_atom": {"50 K": 69, "100 K": 67, "200 K": 58, "298 K": 41, "600 K": -44, "1000 K": -213}, "vibrational_entropy_J_per_K_mol_atoms": {"50 K": 1.5, "100 K": 5.1, "200 K": 12.7, "298 K": 19.4, "600 K": 34.1, "1000 K": 46.2}, "isochoric_heat_capacity_J_per_K_mol_atoms": {"50 K": 3.1, "100 K": 7.6, "200 K": 14.6, "298 K": 18.7, "600 K": 23.0, "1000 K": 24.2}, "isochoric_specific_heat_at_298_K_J_per_g_K": 0.389, "mean_on_site_force_constant_N_per_m": {"La": 151, "Ga": 285, "Te": 765, "O": 225}, "rms_displacement_along_one_axis_at_298_K_Å": {"La": 0.08, "Ga": 0.071, "Te": 0.061, "O": 0.086}, "rms_displacement_along_one_axis_at_0_K_Å": {"La": 0.035, "Ga": 0.037, "Te": 0.029, "O": 0.056}, "rms_displacement_by_axis_at_298_K_Å": {"La": {"c": 0.065, "perpendicular to c": 0.086}, "Ga": {"c": 0.081, "perpendicular to c": 0.065}, "Te": {"c": 0.067, "perpendicular to c": 0.058}, "O": {"c": 0.089, "perpendicular to c": 0.085}}}, "ground_state": {"method": "r²SCAN", "program": "dft", "energy_above_hull_meV_per_atom": 0, "magnetic_order": "none"}, "notes_on_the_results": {"notes": ["The optical frequencies at Γ are without the shift of the longitudinal modes, which takes none above the highest.", "The zone's boundary is listed only where a wave doubles the cell. The softest mode there has 57% of its kinetic energy on La, 16% on Te, 16% on O and 10% on Ga, and moves the atoms mostly perpendicular to c. La moves furthest."]}, "run_times": {"this_property": ["r²SCAN single point (18 atoms, 96 k-points): 20 s on 4 vCPUs (AMD EPYC).", "r²SCAN single point, 47 runs: from 12 s (18 atoms, 96 k-points) to 32 s (36 atoms, 48 k-points) on 16 vCPUs (AMD EPYC), summing to 18 min.", "r²SCAN DFPT permittivity and Born charges with their ground state (18 atoms, 48 k-points, further k-points of its own for the field's response): 17 s on 16 vCPUs (AMD EPYC).", "phonopy, phonon spectrum and thermal properties from given force constants (18 atoms): 6 s on 4 vCPUs (AMD EPYC).", "phonopy, phonon density of states from given force constants (18 atoms): 3 s on 4 vCPUs (AMD EPYC).", "phonopy, phonon dispersion from given force constants (18 atoms): 2 s on 4 vCPUs (AMD EPYC).", "Together these used 5.0 vCPU-hours."]}}